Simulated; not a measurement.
{"formula": "K6NbAs3O", "space_group": "P2_13", "property": "effective masses", "method": {"name": "r²SCAN+rVV10 without spin–orbit coupling or phonons, as the bare bands' conductivity masses, averaged over each edge's carriers at 300 K", "program": "The DFT code and BoltzTraP2 26.3.1", "known_error": "We have no test on bands as narrow as its holes', whose masses depend strongly on the functional, and whose real carriers often hop as small polarons, while in our tests the electrons' masses of 12 semiconductors were 8% off HSE06's."}, "notes": ["The distance to the next band is the least at one k-point, among the states within 0.1 eV of the edge.", "A density-of-states mass gives the effective density of states at 300 K, and can lie under the conductivity mass where a band isn't parabolic.", "Coordinates of k are in the reciprocal axes of the conventional cell.", "The remaining notes are on the crystal's structure and ground state.", "The gap in r²SCAN+rVV10 is typically 20 to 30% too narrow, by our tests."], "values": {"electron_mass_mₑ": 1.2, "electron_density_of_states_mass_mₑ": 1.0, "effective_density_of_conduction_states_at_300_K_per_cm3": 2.7e+19, "conduction_bottom_at": "Γ", "distance_to_the_next_conduction_band_eV": 0.21, "hole_mass_mₑ": 12, "hole_density_of_states_mass_mₑ": 14, "effective_density_of_valence_states_at_300_K_per_cm3": 1.3e+21, "valence_top_at": "near k = (0.25, 0.25, 0)", "distance_to_the_next_valence_band_eV": 0.0}, "structure": {"cell": {"a": 10.971}, "sites": [["K", "4a", 0.0646, 0.0646, 0.0646], ["K", "4a", 0.3867, 0.3867, 0.3867], ["K", "4a", 0.5977, 0.5977, 0.5977], ["K", "12b", 0.0332, 0.2859, 0.3817], ["Nb", "4a", 0.8221, 0.8221, 0.8221], ["As", "12b", 0.053, 0.2708, 0.8622], ["O", "4a", 0.9182, 0.9182, 0.9182]], "relaxed_in": "r²SCAN+rVV10", "starting_structure": "a measured one from the Crystallography Open Database"}, "ground_state": {"method": "r²SCAN+rVV10", "program": "dft", "energy_above_hull_meV_per_atom": 0, "magnetic_order": "none"}, "run_times": {"this_property": ["r²SCAN+rVV10 single point with band energies, 6 runs (44 atoms, 3×3×3 k-mesh): from 22 s (bands at 1 k-point) to 8.8 min (bands at 320 k-points) on 16 vCPUs (AMD EPYC), summing to 20 min.", "BoltzTraP2, band interpolation and Boltzmann transport (44 atoms, 13 bands, 75 irreducible k-points): 2 s on 4 vCPUs (AMD EPYC).", "Together these used 5.3 vCPU-hours."]}}